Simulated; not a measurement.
{"formula": "CsCaCl3", "space_group": "Pm-3m", "property": "the band gap in LAK, TASK, mTASK or HLE17, semilocal stand-ins for a hybrid", "method": {"name": "a meta-GGA made for gaps, starting from the crystal as relaxed in r²SCAN+rVV10", "program": "VASP 6.6.1", "settings": {"functional": "LAK"}, "run_in": "LAK", "in_general": "Each meta-GGA is self-consistent on the ground state's structure and magnetic order, without spin–orbit coupling. Against measured gaps, our mean signed errors for s–p semiconductors and for insulators over 4.5 eV were: TASK +0.1 and −0.5 eV, mTASK +0.4 and +0.5, LAK −0.2 and −2.4, HLE17 −0.3 and −1.7, and r²SCAN −0.6 and −2.5. All were low for oxides with empty d shells, and TASK averaged −0.7 in oxides and fluorides. VASP gives the levels, and our own scripts find the band edges. Any check in GPAW calls Libxc through a wrapper of our own for LAK and HLE17, and makes some of its PAW files afresh."}, "values": {"band_gap_in_LAK_in_eV": 6.28, "excess_of_the_least_direct_gap_over_the_band_gap_in_LAK_in_eV": 0.22}, "structure": {"cell": {"a": 5.367}, "sites": [["Cs", "1a", 0, 0, 0], ["Ca", "1b", 0.5, 0.5, 0.5], ["Cl", "3c", 0, 0.5, 0.5]], "relaxed_in": "r²SCAN+rVV10", "starting_structure": "the ideal cubic perovskite, at the Materials Project's calculated volume"}, "notes_on_the_results": {"notes": ["Band gap in LAK, by VASP, on the structure that r²SCAN+rVV10 gave: 6.28 eV, indirect, from R to Γ. The least direct gap is 6.50 eV, at Γ.", "Band gap in r²SCAN+rVV10 itself, by our DFT code in the ground state: 6.11 eV, indirect, from R to Γ."]}, "run_times": {"this_calculation": ["VASP, LAK ground state and band-edge search (5 atoms, 54 k-points): 72 s on 16 vCPUs (AMD EPYC)."]}}